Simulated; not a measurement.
{"formula": "Sc2CoZn", "space_group": "P4/mmm", "property": "magnetic moments under pressure", "method": {"name": "r²SCAN, from cells of slightly less and more volume with the shape and atoms relaxed, at 0 K", "program": "dft", "known_error": "In our tests of r²SCAN on three strongly magnetic metals, the net moment's fall with pressure was within 12% of the measured one in two of them, but three times too small in YFe₂, and in 29 crystals whose d ln m/d ln V was 1 or more, another meta-GGA found no magnetic order in half, and typically differed by a factor of two in the rest."}, "notes": ["The remaining notes are on the crystal's structure and ground state.", "r²SCAN can give a metal moments that are too large, or that the real one lacks, and can choose the wrong order."], "values": {"log_moment_slope_with_log_volume": 1.26, "hydrostatic_bulk_modulus_GPa": 87.8}, "structure": {"cell": {"a": 3.206, "c": 6.665}, "sites": [["Sc", "2g", 0, 0, 0.2292], ["Co", "1c", 0.5, 0.5, 0], ["Zn", "1d", 0.5, 0.5, 0.5]], "relaxed_in": "r²SCAN", "starting_structure": "a calculated one, made by putting other elements into a structure from the Materials Project or the Crystallography Open Database and relaxing it with the learned potential PET-OMat"}, "ground_state": {"method": "r²SCAN", "program": "dft", "energy_above_hull_meV_per_atom": 0, "magnetic_order": "antiferromagnetic"}, "notes_on_the_results": {"notes": ["With 2% less and more volume (steps of 0.02 in ln V), and the shape and atoms relaxed, in the same magnetic order, the pressure changes by +1.83 and −1.68 GPa, which is a bulk modulus of 87.8 GPa. Each 1% of volume changes a by 0.31% and c by 0.37%.", "The integral of the spin density's size, which is 0.56 μB per atom, changes by −2.57% when squeezed and by +2.49% when stretched, so d ln m/d ln V is 1.26."]}, "run_times": {"this_property": ["r²SCAN relaxation in a fixed cell, 5 runs (8 atoms, 676 k-points, spin-polarised): from 9 s (1 step) to 18 s (3 steps) on 16 vCPUs (AMD EPYC), summing to 67 s."]}}